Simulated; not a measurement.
{"formula": "CaFe2CmO6", "space_group": "P-1", "property": "Bader charges", "method": {"name": "r²SCAN+U (U = 2.5 eV on Fe), with Bader's analysis of the density", "program": "our DFT code", "known_error": "In our tests on over 100 crystals, our DFT code's and VASP's mean charges of an element differed by 0.01 e in the median, and by about 0.3 e at most, in perchlorates, where our DFT code's match a calculation with all the electrons."}, "notes": ["Sites are numbered by element in the order of the structure's list, and are given only where an element's atoms differ by 0.05 e or more.", "A Bader charge is not an oxidation state: in a salt it's usually smaller, and in an alloy it also counts how the atoms share the space.", "Our own script averages the atoms' charges, and gives any maximum of the density on a bond between two like atoms of a non-metal or metalloid to those atoms.", "The values leave out spin–orbit coupling.", "The remaining notes are on the crystal's structure and ground state.", "Nearly all the compounds of Cm from which the hull is built are copies of like elements' compounds, so a missing competing phase is likelier than usual.", "The ground state's band edges weren't searched for again with spin–orbit coupling, so its gap with that may be too wide. The ground state's two gaps alone don't show whether spin–orbit coupling has inverted the bands.", "In our tests on oxides, the gap in r²SCAN with a U missed measured ones by 0.5 eV on average, and was about as often too wide as too narrow.", "r²SCAN+U can choose the wrong magnetic order, or give one to a crystal that really has none."], "structure": {"cell": {"a": 5.4, "b": 5.529, "c": 7.591, "alpha": 89.49, "beta": 90.24, "gamma": 91.6}, "sites": [["Ca", "2i", 0.0151, 0.55, 0.2491], ["Fe", "1a", 0, 0, 0], ["Fe", "1b", 0, 0, 0.5], ["Fe", "1e", 0.5, 0.5, 0], ["Fe", "1h", 0.5, 0.5, 0.5], ["Cm", "2i", 0.49, 0.0521, 0.2502], ["O", "2i", 0.0838, 0.0249, 0.7446], ["O", "2i", 0.2069, 0.2807, 0.4504], ["O", "2i", 0.2177, 0.2954, 0.0466], ["O", "2i", 0.2899, 0.8026, 0.0406], ["O", "2i", 0.3009, 0.7875, 0.4587], ["O", "2i", 0.4147, 0.5178, 0.7558]], "relaxed_in": "r²SCAN+U (U = 2.5 eV on Fe)", "starting_structure": "a guess, made by putting other elements into another crystal's structure, with its cell estimated from like compounds, by learned potentials and a fit to DFT's volumes"}, "values": {"mean_charges_e": {"Ca": 1.61, "Fe": 1.93, "Cm": 2.14, "O": -1.27}, "charges_of_unlike_sites_e": {"O1": -1.25, "O2": -1.25, "O3": -1.25, "O4": -1.3, "O5": -1.3, "O6": -1.25}, "mean_basin_volumes_Å3": {"Ca": 11.5, "Fe": 7.0, "Cm": 15.8, "O": 12.0}}, "ground_state": {"method": "r²SCAN+U", "program": "our DFT code", "energy_above_hull_meV_per_atom": 2, "magnetic_order": "antiferromagnetic"}, "run_times": {"this_property": ["Our DFT code, r²SCAN+U single point with Bader charges (40 atoms, 90 k-points, spin-polarised): 2.1 min on 16 vCPUs (Intel Xeon)."]}}